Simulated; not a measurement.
{"formula": "Ba2Cu2O5", "space_group": "Pbam", "property": "magnetic ground state among collinear orders", "method": {"name": "r²SCAN", "program": "dft", "known_error": "On oxides and halides that come out as metals without a U in our tests, it told rightly whether a magnet has a net moment or is an antiferromagnet in 25 of 44, and gave moments to 32 of 38 that have no magnetic order. Its competing phases and elements may have used any of our builds. Put on one zero, their energies agreed within 0.13 meV per atom in nine of ten, but about one magnetic run in fifty ended in another state."}, "notes": ["The moments are spins alone, and a site's is that within a sphere whose radius is about 0.4 of its atom's shortest bond.", "A label such as O1 counts that element's sites, in the structure's order.", "Without a U, r²SCAN can turn an insulating oxide or halide with moments into a metal.", "r²SCAN can give a metal moments that are too large, or that the real one lacks, and can choose the wrong order."], "caution": "Some of these results are doubtful; see the notes after them.", "values": {"magnetic_order": "ferromagnetic", "kind_of_order_is_decided_in_this_method": false, "net_moment_μB_per_formula_unit": 0.29, "magnetisation_T": 0.027, "site_moments_μB": {"O1": 0.12, "O2": 0.07}, "spin_polarisation_at_fermi_level_percent": -59, "list_of_orders": [{"order": "parallel spins", "energy_meV_per_magnetic_atom": 0}, {"order": "no moments", "energy_meV_per_magnetic_atom": 3.4}]}, "structure": {"cell": {"a": 5.759, "b": 11.417, "c": 3.807}, "sites": [["Ba", "4g", 0.2472, 0.1341, 0], ["Cu", "4h", 0.2274, 0.8762, 0.5], ["O", "2b", 0, 0, 0.5], ["O", "4g", 0.2427, 0.3947, 0], ["O", "4h", 0.0363, 0.2689, 0.5]], "relaxed_in": "r²SCAN", "starting_structure": "a guess, made by putting other elements into another crystal's structure, and relaxing or resizing it with learned potentials"}, "ground_state": {"method": "r²SCAN", "program": "dft", "energy_above_hull_meV_per_atom": 85}, "notes_on_the_results": {"notes": ["By their coarse meshes of k-points, the list's energies can be several meV off.", "The polarisation is averaged over about 0.1 eV, and is negative since it favours the minority spin.", "Another structure of this formula, one from the Materials Project in space group Pna2_1, lies 56 meV per atom below the crystal.", "The magnetic order is undecided, since the lowest states are too close to rank with confidence. The values are for one of them.", "No state is clearly lower than this one, of those found from seven collinear starts. The list's distances and energies, per magnetic atom, are from rougher runs with fewer k-points, on the structure relaxed from parallel spins. With the full k-points, and relaxed only where that promised a gain, the best other state lies 3.9 meV per magnetic atom higher. One rougher run, whose opposed spins are slight within the atomic spheres, ended level with parallel spins, and isn't counted among the other states. The atoms that count as magnetic here are 3/5 of the O."]}}